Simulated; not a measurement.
{"formula": "Pd15AuSn4", "space_group": "P4/mmm", "property": "relaxed structure and formation energy", "method": {"name": "r²SCAN", "program": "dft", "known_error": "On alloys and other crystals with few anions or none in our tests, it missed measured formation enthalpies by 0.05 eV per atom and volumes by 1.5% on average. Its competing phases and elements may have used any of our builds. Put on one zero, their energies agreed within 0.13 meV per atom in nine of ten, but about one magnetic run in fifty ended in another state."}, "notes": ["A learned potential took the relaxation's first steps, and DFT finished it. No distortion of lower symmetry was looked for, except any that an order of spins or orbitals brings, so the crystal may be unstable against one.", "The values with spin–orbit coupling rest on a further run, with no atom moved. All the others leave it out.", "The hull is built from a list of measured and predicted phases of these elements, in the same method. Most of those were relaxed by a learned potential and then loosely by DFT, which in a few left the potential's cell as it was.", "In our tests the cohesive energies of 22 transition metals missed by 0.4 eV per atom on average, and a compound carries its elements' errors in proportion.", "The states at the Fermi level are averaged over about 0.1 eV.", "A label such as Pd1 counts that element's sites, in the structure's order.", "The formation energy is relative to fcc Pd (ferromagnetic in r²SCAN, unlike the real metal; the moments lower that metal by about 10 meV per Pd atom), fcc Au and grey Sn.", "Our list of phases has no other structure of this formula, so none was compared.", "r²SCAN puts grey tin, the reference for Sn, about 0.1 eV per atom too far below white tin, the metal (against the real difference in Mehl et al., arXiv:2010.07168). So a metal's formation energy can be about 0.1 eV too high for each Sn atom, as our fit to measured intermetallics also finds, with a wide scatter. That changes its energy above the hull only where elemental Sn is a competing phase."], "values": {"formation_energy_eV_per_atom": -0.403, "energy_above_hull_meV_per_atom": 18, "cohesive_energy_eV_per_atom": 4.3, "band_gap_eV": 0.0, "states_at_fermi_level_per_eV_per_atom": 0.67, "unenhanced_sommerfeld_coefficient_mJ_per_K2_per_mol_of_atoms": 1.58, "density_g_per_cm3": 11.82, "volume_Å3_per_atom": 15.93, "magnetic_order": "none", "formation_energy_with_spin_orbit_eV_per_atom": -0.4, "band_gap_with_spin_orbit_eV": 0.0, "states_at_fermi_level_with_spin_orbit_per_eV_per_atom": 0.66, "dimensions_of_bonding": 3, "is_polar": false, "nearest_neighbours_Å": {"Pd–Sn": 2.77, "Pd–Pd": 2.81, "Pd–Au": 2.82}, "neighbours": {"Pd1": "8 Pd at 2.82 Å and 4 Au at 2.83 Å [cuboctahedron]", "Pd2, Pd3, Pd4 and Pd6": "8 Pd at 2.81 to 2.83 Å and 4 Sn at 2.82 to 2.85 Å [cuboctahedron]", "Pd5": "2 Sn at 2.77 Å, 8 Pd (4 at 2.82 and 4 at 2.83 Å) and 2 Au at 2.82 Å [cuboctahedron]", "Au": "12 Pd (8 at 2.82 and 4 at 2.83 Å) [cuboctahedron]", "Sn1 and Sn2": "12 Pd at 2.77 to 2.85 Å [cuboctahedron]"}, "shortest_distances_of_other_pairs_Å": {"Au–Sn": 3.91}, "lowest_mixture_of_other_formulas": [{"formula": "Pd3Sn", "space_group": "Pm-3m", "share_of_atoms": 0.5, "formation_energy_eV_per_atom": -0.5, "structure_is_from": "the Materials Project"}, {"formula": "Pd5Sn", "space_group": "Cmme", "share_of_atoms": 0.3, "formation_energy_eV_per_atom": -0.353, "structure_is_by_analogy": true}, {"formula": "Pd5Au2Sn", "space_group": "I4/mmm", "share_of_atoms": 0.2, "formation_energy_eV_per_atom": -0.322, "structure_is_from": "Alexandria"}], "energy_above_that_mixture_meV_per_atom": 18}, "structure": {"cell": {"a": 4.002, "c": 19.884}, "sites": [["Pd", "1a", 0, 0, 0], ["Pd", "2e", 0, 0.5, 0.5], ["Pd", "2g", 0, 0, 0.2001], ["Pd", "2g", 0, 0, 0.3996], ["Pd", "4i", 0, 0.5, 0.1003], ["Pd", "4i", 0, 0.5, 0.299], ["Au", "1c", 0.5, 0.5, 0], ["Sn", "2h", 0.5, 0.5, 0.1967], ["Sn", "2h", 0.5, 0.5, 0.3992]], "relaxed_in": "r²SCAN", "before_relaxation": {"source": "a calculated one from the Alexandria database", "space_group": "P4/mmm", "cell": {"a": 4.04, "c": 20.098}, "sites": [["Pd", "1a", 0, 0, 0], ["Pd", "2e", 0, 0.5, 0.5], ["Pd", "2g", 0, 0, 0.2005], ["Pd", "2g", 0, 0, 0.3998], ["Pd", "4i", 0, 0.5, 0.1002], ["Pd", "4i", 0, 0.5, 0.2992], ["Au", "1c", 0.5, 0.5, 0], ["Sn", "2h", 0.5, 0.5, 0.1968], ["Sn", "2h", 0.5, 0.5, 0.3993]]}}, "notes_on_the_results": {"notes": ["The relaxed crystal is itself among the listed phases, one from Alexandria.", "No lower state came from starting with parallel or opposed spins."]}, "run_times": {"relaxation_and_ground_state": ["The learned potential PET-MAD, first guess at the structure, which DFT may not use (20 atoms): 8 s on 4 vCPUs (Intel Xeon).", "r²SCAN single point, 9 runs (20 atoms): from 17 s (98 k-points, light settings) to 61 s (98 k-points, spin-polarised, light settings) on 4 vCPUs (Intel Xeon), summing to 5.3 min.", "r²SCAN single point, 3 runs: from 22 s (20 atoms, 676 k-points) to 36 s (40 atoms, 81 k-points, spin-polarised, light settings) on 16 vCPUs (Intel Xeon), summing to 83 s.", "r²SCAN relaxation (20 atoms, 128 k-points, 5 steps): 22 s on 16 vCPUs (Intel Xeon).", "r²SCAN single point with band energies (20 atoms, 144 k-points, bands at 96 k-points): 45 s on 16 vCPUs (Intel Xeon).", "r²SCAN single point with density of states (20 atoms, 50 k-points, 400-point k-mesh for the density of states): 15 s on 16 vCPUs (Intel Xeon).", "r²SCAN+SOC single point with density of states (20 atoms, 50 k-points, 400-point k-mesh for the density of states): 59 s on 16 vCPUs (Intel Xeon).", "Together these used 81 vCPU-minutes."]}}